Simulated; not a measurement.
{"formula": "CaIr3Ga2", "space_group": "P6/mmm", "property": "plasma frequency and Fermi velocity", "method": {"name": "r²SCAN", "program": "The DFT code and BoltzTraP2 26.3.1", "known_error": "In our tests on 28 metals, its plasma frequencies missed the measured ones by 13% in the median and were mostly too high, most of all in the magnets Fe and FeSn, at 1.7 and 2.6 times the measured."}, "notes": ["BoltzTraP2 interpolated the bands from 1098 irreducible k-points. The sums over the Fermi surface are at 300 K, without spin–orbit coupling. The plasma frequency is Drude's, unscreened. All electrons are taken to have one mean free path λ, which isn't calculated. Correlations that make electrons heavier are left out."], "structure": {"cell": {"a": 5.545, "c": 3.877}, "sites": [["Ca", "1a", 0, 0, 0], ["Ir", "3g", 0.5, 0, 0.5], ["Ga", "2c", "1/3", "2/3", 0]], "relaxed_in": "r²SCAN", "starting_structure": "a calculated one from the Alexandria database"}, "values": {"plasma_frequency_eV": 5.56, "rms_fermi_velocity_1e5_m_per_s": 6.0, "resistivity_times_mean_free_path_1e-16_ohm_m2": 10.9, "lowest_plasma_frequency_eV": 3.77, "highest_plasma_frequency_eV": 8.02, "resistivity_times_mean_free_path_along_best_axis_1e-16_ohm_m2": 6.44, "resistivity_times_mean_free_path_along_worst_axis_1e-16_ohm_m2": 16.8}, "ground_state": {"method": "r²SCAN", "program": "dft", "energy_above_hull_meV_per_atom": 34, "magnetic_order": "none"}, "notes_on_the_results": {"notes": ["The plasma frequency is 3.77 eV in the ab plane and 8.02 along c, with a root mean square of 5.56. On their own k-mesh, these sums have 0.57 states per eV and atom at the Fermi level.", "The resistivity times λ is 16.8 × 10⁻¹⁶ Ω m² in the ab plane and 6.44 along c, with a harmonic mean of 10.9.", "The remaining notes are on the crystal's structure and ground state.", "Spin–orbit coupling takes the ground state's density of states at the Fermi level from 0.60 to 0.73 per eV per atom."]}, "run_times": {"this_property": ["r²SCAN single point with band energies, 5 runs (6 atoms, 490 k-points): from 13 s (bands at 84 k-points) to 26 s (bands at 320 k-points) on 4 vCPUs (AMD EPYC), summing to 1.7 min.", "r²SCAN single point with band energies, 2 runs (6 atoms, 490 k-points): 11 s (bands at 429 k-points) and 12 s (bands at 1,098 k-points) on 16 vCPUs (AMD EPYC).", "BoltzTraP2, band interpolation and Boltzmann transport, 4 runs (6 atoms, 9 bands): from 7 s (84 irreducible k-points) to 18 s (1,098 irreducible k-points) on 4 vCPUs (AMD EPYC), summing to 43 s.", "Together these used 16 vCPU-minutes."]}}